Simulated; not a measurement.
{"reaction": "Ti(vinyl)(OMe)3 → TiH(OMe)3 + C2H2", "what": "β-Hydride elimination from vinyl in trimethoxo(vinyl)titanium, in the gas", "ligands": {"vinyl": "vinyl", "OMe": "methoxo"}, "about": "Each species is calculated as one uncharged molecule in vacuum, in its lowest form found, whatever its form in a real solid, liquid or vapour. Molecules are chosen to fill series, and some have never been made.", "series": ["β-Hydride elimination from vinyl in M(vinyl)(OMe)3, in the gas", "β-Hydride elimination from X in Ti(OMe)3X, in the gas", "β-Hydride elimination from vinyl in Ti(vinyl)Z3, in the gas"], "method": {"program": "The DFT code, in Gaussian basis sets, with all electrons and scalar relativity (X2C).", "structures": "Shapes, conformers and spins were searched with the learned potential OrbMol-v2. The lowest few of each spin were then relaxed in PBE0-D3(BJ), which also gave the harmonic vibrations. That used x2c-TZVPPall on C and H, and the energies' basis on other atoms.", "energies": "Single points on those structures, each with a search for lower electronic states, in x2c-TZVPPall (quadruple zeta from K on) with added diffuse functions, and with no counterpoise correction. Open shells are unrestricted, and so is a singlet where that lowers it. Each species has the spin that is lowest in ωB97M-V, which is the main method. ωB97M(2) is a double hybrid.", "CCSD(T)": "On restricted Hartree–Fock orbitals, in x2c-TZVPPall, plus MP2's change on going to x2c-QZVPPall with added diffuse functions. Hf to Hg instead have cc-pwCVTZ-PP and cc-pwCVQZ-PP, with core potentials. The valence is correlated, with any shells just under it, and the rest is frozen. It isn't extrapolated to a complete basis.", "thermal_terms": "An ideal gas at 1 bar, of rigid rotors with PBE0-D3(BJ)'s unscaled harmonic vibrations. The entropy of modes under about 100 cm⁻¹ is damped by Grimme's formula. Only one conformer counts, so entropies and free energies of floppy molecules are rough. All the methods share these terms, and the spin–orbit shift.", "charges_and_bond_orders": "Intrinsic charges and spin populations come from the DFT code's own form of intrinsic atomic orbitals, and bond orders are Wiberg–Mayer indices in similar orbitals.", "spin_orbit_coupling": "Only degenerate radicals' first-order lowering is counted, from their PBE0 orbitals, or for a free atom from the DFT code's built-in PBE atom."}, "check_against_measurements": "This kind of step is unchecked, as the check had no such case. On 16 measured enthalpies of reductive elimination (of H2, CH4, SiH4 or a halogen, mostly from groups 13 and 14), ωB97M-V is off by a mean of 11 kJ/mol (3.7%), and passes the marks that were set beforehand.", "check_of_the_search": "Of 139 random reactions that were searched again, with 2.5 times the effort and other random starts, 0 of 263 species and 2 of 32 saddles came out over 4 kJ/mol lower. The largest fall in a barrier was 41 kJ/mol (13%). The reaction enthalpies moved by a mean of 0.1 kJ/mol (0.04%). That leaves out 1 whose repeat hadn't ended.", "products_less_reactants": {"enthalpy_at_298_K_kJ_per_mol": {"ωB97M-V": 172.6, "PBE0-D3(BJ)": 196.6, "r²SCAN-D4": 192.0, "ωB97M(2)": 172.0, "CCSD(T)": 173.3}, "agreement": "The 5 values agree on its sign. They span 25 kJ/mol, or 14% of ωB97M-V's.", "its_parts_kJ_per_mol": {"ωB97M-V electronic energy": 190.2, "spin–orbit shift": 0.0, "PBE0-D3(BJ) zero-point energy": -19.5, "heating to 298 K": 1.9}, "PBE0-D3(BJ)_entropy_at_298_K_J_per_mol_K": 135, "ωB97M-V_Gibbs_energy_at_1_bar_kJ_per_mol": {"298 K": 133, "500 K": 103, "700 K": 74}, "D3(BJ)_dispersion's_part_of_PBE0's_value_kJ_per_mol": 10.0}, "barrier": {"path": "One step, in the reactant's spin, in which a hydrogen moves from the ligand's β carbon to the centre, through a four-membered ring. No other mechanism was searched, and one may be faster.", "search": "It's the lowest found in 40 tries with the learned potential OrbMol-v2, refined in PBE0-D3(BJ). It was followed downhill to both sides in PBE0-D3(BJ) too.", "check_against_measurements": "This reaction counts as unchecked, as the check had too few cases like it. A check on 9 measured activation energies (of β-hydride elimination from alkyls of B, Al and Ga, and of the decay of SiH4, Si2H6 and GeH4) missed its marks, as only 5 gave a saddle in PBE0. With ωB97M-V added for such saddles, 9 of the same cases give one, and ωB97M-V is off by a mean of 10 kJ/mol (6.3%), and most on Si2H6, whose saddle lies under its products. Its changes between like molecules are 83% off, and too few are clear for a verdict.", "from_the_separate_reactants_to_the_saddle_without_tunnelling": {"enthalpy_at_298_K_kJ_per_mol": {"ωB97M-V": 201.3, "PBE0-D3(BJ)": 212.6, "r²SCAN-D4": 203.6, "ωB97M(2)": 200.3, "CCSD(T)": 200.6}, "agreement": "The 5 values agree on its sign. They span 12 kJ/mol, or 6% of ωB97M-V's.", "its_parts_kJ_per_mol": {"ωB97M-V electronic energy": 219.0, "spin–orbit shift": 0.0, "PBE0-D3(BJ) zero-point energy": -16.5, "heating to 298 K": -1.2}, "PBE0-D3(BJ)_entropy_at_298_K_J_per_mol_K": -9, "ωB97M-V_Gibbs_energy_at_1_bar_kJ_per_mol": {"298 K": 204, "500 K": 204, "700 K": 202}, "D3(BJ)_dispersion's_part_of_PBE0's_value_kJ_per_mol": -3.4}, "saddle_in_PBE0-D3(BJ)": {"imaginary_wavenumber_cm⁻¹": 262, "breaking": [{"bond": "C–H", "length_Å": 1.915, "order": 0.17}, {"bond": "Ti–C", "length_Å": 2.412, "order": 0.25}], "forming": [{"bond": "Ti–H", "length_Å": 1.726, "order": 0.62}], "moving_hydrogen's_intrinsic_charge_e": -0.26, "centre's_intrinsic_charge_e": 1.38, "atoms_Å": "Ti 0.000 0.000 0.000; C -1.543 -1.339 1.463; C -0.736 -2.091 0.950; H -2.349 -0.961 2.047; H -1.366 0.493 0.933; H -0.098 -2.841 0.545; C -0.177 -0.557 -2.907; O -0.342 -0.859 -1.555; H -1.080 -0.832 -3.461; H 0.664 -1.119 -3.326; H 0.013 0.512 -3.058; C -0.258 3.027 -0.599; O 0.145 1.704 -0.502; H 0.528 3.692 -0.227; H -1.167 3.202 -0.015; H -0.463 3.289 -1.643; C 2.438 -1.270 1.410; O 1.552 -0.371 0.843; H 3.198 -0.736 1.989; H 1.923 -1.963 2.088; H 2.952 -1.861 0.642"}}, "rates": {"method": "Transition-state theory for this one path, with no tunnelling or recrossing. It's capped where the step or its reverse would outrun the collisions of hard spheres 5 Å across. It's the forward rate alone, in the high-pressure limit, so a small molecule at a reactor's pressure can be far slower, and a surface far faster. The rates aren't checked against measurements, and an error of 10 kJ/mol changes one 8-fold at 300 °C. The methods share their entropies, whose error can be tenfold too, and isn't in the spread.", "200 °C": {"log10_of_the_rate_per_s": {"ωB97M-V": -9.5, "PBE0-D3(BJ)": -10.8, "r²SCAN-D4": -9.8, "ωB97M(2)": -9.4, "CCSD(T)": -9.4}, "spread_across_methods_in_powers_of_ten": 1.4, "in_ωB97M-V": {"set_by": "the saddle", "ΔH_kJ_per_mol": 202, "log10_of_the_prefactor_of_exp(−ΔH/RT)_per_s": 12.8}}, "300 °C": {"log10_of_the_rate_per_s": {"ωB97M-V": -5.5, "PBE0-D3(BJ)": -6.5, "r²SCAN-D4": -5.7, "ωB97M(2)": -5.4, "CCSD(T)": -5.4}, "spread_across_methods_in_powers_of_ten": 1.1, "in_ωB97M-V": {"set_by": "the saddle", "ΔH_kJ_per_mol": 202, "log10_of_the_prefactor_of_exp(−ΔH/RT)_per_s": 13.0}}, "400 °C": {"log10_of_the_rate_per_s": {"ωB97M-V": -2.6, "PBE0-D3(BJ)": -3.4, "r²SCAN-D4": -2.7, "ωB97M(2)": -2.5, "CCSD(T)": -2.5}, "spread_across_methods_in_powers_of_ten": 1.0, "in_ωB97M-V": {"set_by": "the saddle", "ΔH_kJ_per_mol": 203, "log10_of_the_prefactor_of_exp(−ΔH/RT)_per_s": 13.1}}}, "species": [{"species": "Ti(vinyl)(OMe)3", "name": "trimethoxo(vinyl)titanium", "formula": "C5H12O3Ti", "spin": "singlet", "starts_relaxed": {"by the learned potential": 40, "by DFT, until clearly higher": 2}, "in_PBE0-D3(BJ)": {"bonds_to_the_centre": [{"ligand": "vinyl", "count": 1, "distances_Å": {"Ti–C": 2.075}, "bond_order": 0.82, "relaxed_force_constant_N_per_m": 203, "ligand's_intrinsic_charge_e": -0.38}, {"ligand": "OMe", "count": 3, "distances_Å": {"Ti–O": 1.778}, "bond_order": 1.01, "relaxed_force_constant_N_per_m": 373, "ligand's_intrinsic_charge_e": -0.35}], "angles_degrees": {"C–Ti–O": [106], "O–Ti–O": [112, 113]}, "centre's_charge_e": {"intrinsic": 1.44, "Bader": 2.22}, "dipole_moment_D": 1.97, "highest_filled_level_eV": -7.27, "orbital_gap_eV": 6.3, "zero_point_energy_kJ_per_mol": 436.4, "entropy_at_298_K_J_per_mol_K": 519, "strongest_harmonic_infrared_bands_[cm⁻¹,km/mol]": [[653, 305], [1202, 1181], [1233, 188], [3011, 297], [3083, 206]], "atoms_Å": "Ti 0.000 0.000 0.000; C -2.597 -0.501 1.460; C -1.458 -1.050 1.039; H -3.359 -1.064 1.997; H -2.827 0.547 1.285; H -1.306 -2.111 1.254; C -0.184 -0.782 -2.976; O 0.073 -0.751 -1.610; H -0.923 -1.557 -3.200; H 0.733 -1.010 -3.528; H -0.572 0.179 -3.328; C -0.447 3.028 0.320; O -0.558 1.689 -0.038; H 0.428 3.198 0.957; H -1.339 3.344 0.869; H -0.354 3.653 -0.573; C 2.796 -0.713 1.090; O 1.510 -0.220 0.913; H 3.503 0.111 1.226; H 2.833 -1.348 1.981; H 3.115 -1.307 0.228"}}, {"species": "TiH(OMe)3", "name": "hydridotrimethoxotitanium", "formula": "C3H10O3Ti", "spin": "singlet", "starts_relaxed": {"by the learned potential": 32, "by DFT, until clearly higher": 1}, "in_PBE0-D3(BJ)": {"bonds_to_the_centre": [{"ligand": "H", "count": 1, "distances_Å": {"Ti–H": 1.7}, "bond_order": 0.84, "relaxed_force_constant_N_per_m": 171, "ligand's_intrinsic_charge_e": -0.31}, {"ligand": "OMe", "count": 3, "distances_Å": {"Ti–O": 1.771}, "bond_order": 1.03, "relaxed_force_constant_N_per_m": 388, "ligand's_intrinsic_charge_e": -0.34}], "angles_degrees": {"H–Ti–O": [105], "O–Ti–O": [114]}, "centre's_charge_e": {"intrinsic": 1.35, "Bader": 2.19}, "dipole_moment_D": 2.7, "highest_filled_level_eV": -7.74, "orbital_gap_eV": 7.01, "zero_point_energy_kJ_per_mol": 345.5, "entropy_at_298_K_J_per_mol_K": 454, "strongest_harmonic_infrared_bands_[cm⁻¹,km/mol]": [[696, 357], [1208, 1349], [1744, 318], [3015, 270], [3088, 175]], "atoms_Å": "Ti 0.000 0.000 0.000; H -0.875 -1.439 -0.230; C 0.208 0.537 3.047; O -0.182 0.360 1.725; H 0.088 1.584 3.340; H 1.255 0.252 3.191; H -0.414 -0.078 3.703; C -1.522 2.304 -1.411; O -0.788 1.175 -1.065; H -0.889 3.020 -1.943; H -2.351 2.022 -2.066; H -1.933 2.793 -0.522; C 2.817 -0.372 -1.242; O 1.656 -0.406 -0.479; H 2.678 0.231 -2.144; H 3.640 0.053 -0.660; H 3.095 -1.387 -1.541"}}, {"species": "C2H2", "name": "acetylene", "formula": "C2H2", "smiles": "C#C", "spin": "singlet"}], "run_times": ["search over shapes, conformers and spins, with the learned potential OrbMol-v2, 3 runs (4 to 21 atoms): 14 to 217 s each on 4 vCPUs (AMD EPYC).", "PBE0-D3(BJ) relaxations and vibrations, in the DFT code, 2 runs (17 to 21 atoms): 99 to 352 s each on 8 vCPUs (AMD EPYC).", "single points in four functionals, with PBE0's charges and bond orders, in the DFT code, 3 runs (17 to 21 atoms): 61 to 196 s each on 8 vCPUs (AMD EPYC).", "PBE0-D3(BJ) relaxations and vibrations, in the DFT code (4 atoms): 8 s on 4 vCPUs (AMD EPYC).", "single points in four functionals, with PBE0's charges and bond orders, in the DFT code (4 atoms): 18 s on 4 vCPUs (AMD EPYC).", "CCSD(T) in a triple-zeta basis, and MP2 in a quadruple-zeta one, in the DFT code, 2 runs (21 atoms): 605 to 616 s each on 32 vCPUs (AMD EPYC).", "CCSD(T) in a triple-zeta basis, and MP2 in a quadruple-zeta one, in the DFT code (17 atoms): 211 s on 16 vCPUs (AMD EPYC).", "CCSD(T) in a triple-zeta basis, and MP2 in a quadruple-zeta one, in the DFT code (4 atoms): 8 s on 4 vCPUs (AMD EPYC).", "search for the saddle point, with the learned potential OrbMol-v2 (21 atoms): 652 s on 4 vCPUs (AMD EPYC).", "PBE0-D3(BJ) saddle search and vibrations, in the DFT code (21 atoms): 647 s on 8 vCPUs (AMD EPYC)."]}